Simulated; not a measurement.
{"formula": "Fe5NiPt2", "space_group": "Pbam", "property": "relaxed structure and formation energy", "method": {"name": "r²SCAN", "program": "dft", "known_error": "On magnetic metals in our tests, it missed measured formation enthalpies by 0.08 eV per atom and volumes by 2% on average. Its competing phases and elements may have used any of our builds. Put on one zero, their energies agreed within 0.13 meV per atom in nine of ten, but about one magnetic run in fifty ended in another state."}, "notes": ["A learned potential took the relaxation's first steps, and DFT finished it. No distortion of lower symmetry was looked for, except any that an order of spins or orbitals brings, so the crystal may be unstable against one.", "The values with spin–orbit coupling rest on a further run, with no atom moved and the spins started along c. All the others leave it out.", "The hull is built from a list of measured and predicted phases of these elements, in the same method. Most of those were relaxed by a learned potential and then loosely by DFT, which in a few left the potential's cell as it was.", "In our tests the cohesive energies of 22 transition metals missed by 0.4 eV per atom on average, and a compound carries its elements' errors in proportion.", "The states at the Fermi level are averaged over about 0.1 eV.", "A label such as Fe1 counts that element's sites, in the structure's order.", "The formation energy is relative to ferromagnetic bcc Fe, ferromagnetic fcc Ni and fcc Pt.", "Our list of phases has no other structure of this formula, so none was compared.", "r²SCAN puts the magnetic metals Cr, Fe and Co too low in energy beside many of their compounds, so one that has been made can seem unstable, most of all where that element is among its competing phases. In our tests, the formation energies of CoSb, Co₂P, Zr₂Co, HfCo₂, FeGe, FeSi and Cr₃Si lay about 0.1 to 0.2 eV per atom above measured ones, but those of Pt's alloys with Cr or Fe (CrPt₃, FePt, FePt₃ and Fe₃Pt) lay about as far below.", "r²SCAN can give a metal moments that are too large, or that the real one lacks, and can choose the wrong order."], "values": {"formation_energy_eV_per_atom": -0.202, "energy_above_hull_meV_per_atom": 25, "cohesive_energy_eV_per_atom": 5.12, "band_gap_eV": 0.0, "states_at_fermi_level_per_eV_per_atom": 0.76, "unenhanced_sommerfeld_coefficient_mJ_per_K2_per_mol_of_atoms": 1.78, "density_g_per_cm3": 11.75, "volume_Å3_per_atom": 12.86, "magnetic_order": "ferromagnetic", "kind_of_order_is_decided_in_this_method": true, "net_moment_μB_per_formula_unit": 16.4, "formation_energy_with_spin_orbit_eV_per_atom": -0.198, "band_gap_with_spin_orbit_eV": 0.0, "states_at_fermi_level_with_spin_orbit_per_eV_per_atom": 0.73, "dimensions_of_bonding": 3, "is_polar": false, "nearest_neighbours_Å": {"Fe–Fe": 2.58, "Fe–Ni": 2.58, "Fe–Pt": 2.61}, "neighbours": {"Fe1": "6 Fe (4 at 2.58 and 2 at 2.74 Å), 2 Ni at 2.63 Å and 4 Pt at 2.65 Å [cuboctahedron]", "Fe2": "1 Ni at 2.58 Å, 7 Fe at 2.58 to 2.74 Å and 4 Pt (2 at 2.61 and 2 at 2.63 Å) [cuboctahedron]", "Fe3": "6 Fe (4 at 2.58 and 2 at 2.73 Å), 2 Ni at 2.60 Å and 4 Pt at 2.61 to 2.70 Å [cuboctahedron]", "Ni": "8 Fe (2 at 2.58, 4 at 2.60 and 2 at 2.63 Å) and 4 Pt at 2.62 Å [cuboctahedron]", "Pt": "10 Fe at 2.61 to 2.70 Å and 2 Ni at 2.62 Å [cuboctahedron]"}, "shortest_distances_of_other_pairs_Å": {"Ni–Ni": 3.69, "Pt–Pt": 3.69}, "lowest_mixture_of_other_formulas": [{"formula": "Fe3Pt", "space_group": "Pm-3n", "share_of_atoms": 0.5, "formation_energy_eV_per_atom": -0.207, "structure_is_from": "Alexandria"}, {"formula": "Fe2NiPt", "space_group": "P4/mmm", "share_of_atoms": 0.5, "formation_energy_eV_per_atom": -0.246, "structure_is_from": "Alexandria"}], "energy_above_that_mixture_meV_per_atom": 25}, "structure": {"cell": {"a": 5.26, "b": 10.616, "c": 3.685}, "sites": [["Fe", "2a", 0, 0, 0], ["Fe", "4g", 0.018, 0.2576, 0], ["Fe", "4h", 0.2449, 0.8812, 0.5], ["Ni", "2c", 0, 0.5, 0], ["Pt", "4h", 0.2432, 0.6267, 0.5]], "relaxed_in": "r²SCAN", "before_relaxation": {"source": "a calculated one from the Alexandria database", "space_group": "Pbam", "cell": {"a": 5.266, "b": 10.588, "c": 3.72}, "sites": [["Fe", "2a", 0, 0, 0], ["Fe", "4g", 0.0135, 0.2557, 0], ["Fe", "4h", 0.2462, 0.879, 0.5], ["Ni", "2c", 0, 0.5, 0], ["Pt", "4h", 0.2432, 0.6258, 0.5]]}}, "notes_on_the_results": {"notes": ["The Fe₃Pt in the mixture lies 52 meV per atom below a measured form, which is in space group Pm-3m (COD 1523353)."]}, "run_times": {"relaxation_and_ground_state": ["The learned potential PET-OMat, first guess at the structure, which DFT may not use (16 atoms): 13 s on 4 vCPUs (Intel Xeon).", "r²SCAN single point, 2 runs (16 atoms): 12 s (216 k-points, light settings) and 22 s (48 k-points, spin-polarised) on 4 vCPUs (AMD EPYC).", "r²SCAN single point, 31 runs (spin-polarised): from 9 s (16 atoms, 216 k-points, light settings) to 61 s (64 atoms, 60 k-points, light settings) on 16 vCPUs, summing to 14 min.", "r²SCAN relaxation, 4 runs (16 atoms, 180 k-points, spin-polarised): from 23 s (2 steps) to 32 s (6 steps) on 16 vCPUs (AMD EPYC), summing to 1.8 min.", "r²SCAN single point with band energies (16 atoms, 420 k-points, bands at 203 k-points, spin-polarised): 42 s on 16 vCPUs (AMD EPYC).", "r²SCAN single point with density of states (16 atoms, 96 k-points, 768-point k-mesh for the density of states, spin-polarised): 34 s on 16 vCPUs (AMD EPYC).", "r²SCAN+SOC single point with density of states (16 atoms, 96 k-points, 768-point k-mesh for the density of states): 80 s on 16 vCPUs (AMD EPYC).", "Together these used 5.0 vCPU-hours."]}}